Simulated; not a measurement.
{"series": "Binding of NH₂OH, to give M(II) with 3 × hydroxylamine, at a net charge of +2", "what_changes": "the element M", "about": "These values are gathered from the members' own records, and the series may have further members that aren't given here. A pair of members is compared in the methods that have both. The methods disagree on it if two put it in opposite orders, each by more than any stated margin, and it's otherwise too close to tell if one is within that margin. Signs are counted likewise. A percentage is null where the mean size is within the margin. Agreement between methods doesn't show that they're right.", "quantities": [{"quantity": "log₁₀ K of binding, with 12 outer waters", "methods_and_checks": ["Single points in def2-TZVPD and SMD water, with any CCSD(T) in a local approximation (DLPNO) and near its basis limit, on B3LYP-D4's structures and vibrations of the lowest forms that a learned potential proposed, at 25 °C. Any CCSD(T) has ωB97M-V's outer waters. All methods share their arrangements, which scatter by about 6 kJ/mol a solute, so small differences between members may be chance. Against 553 binding constants that were measured, or follow from measured constants, ωB97M-V's values with 12 outer waters were 2.5 powers of ten off on average (50% of their mean size), with a mean error of +1.8. The other methods' average misses were: PBE0-D3(BJ) 3.3, r²SCAN-D4 2.9, CCSD(T) 2.5 (on 131). Between like-charged cases that differ only in the ion or the ligand, the 2741 changes were off by 67% of their measured mean size, and 92% of the 1754 of a power of ten or more had the right sign. Within one oxidation state, the 2708 changes were off by 67% of their measured mean size, and 92% of the 1736 of a power of ten or more had the right sign. The check of ωB97M-V, whose marks were 2 powers of ten, 50% and 85%, was missed."], "members": [{"member": "Co", "note": "[Co(NH₂OH)₂(H₂O)₄]²⁺ + NH₂OH ⇌ [Co(NH₂OH)₃(H₂O)₃]²⁺ + H₂O.", "ωB97M-V": 2.3, "PBE0-D3(BJ)": 2.7, "r²SCAN-D4": 3.1}, {"member": "Ni", "note": "[Ni(NH₂OH)₂(H₂O)₄]²⁺ + NH₂OH ⇌ [Ni(NH₂OH)₃(H₂O)₃]²⁺ + H₂O.", "ωB97M-V": 3.5, "PBE0-D3(BJ)": 2.8, "r²SCAN-D4": 3.7}, {"member": "Cu", "note": "[Cu(NH₂OH)₂(H₂O)₄]²⁺ + NH₂OH ⇌ [Cu(NH₂OH)₃(H₂O)₃]²⁺ + H₂O.", "ωB97M-V": 3.3, "PBE0-D3(BJ)": 4.6, "r²SCAN-D4": 4.4}, {"member": "Zn", "note": "[Zn(NH₂OH)₂(H₂O)₄]²⁺ + NH₂OH ⇌ [Zn(NH₂OH)₃(H₂O)₃]²⁺ + H₂O. Its record lists a doubt.", "ωB97M-V": 1.3, "PBE0-D3(BJ)": 1.9, "r²SCAN-D4": 1.2, "CCSD(T)": 1.4}], "agreement": {"margin": 0.5, "all methods": {"on_each_member's_sign": {"agree": 4, "disagree": 0}, "on_each_pair's_order": {"agree": 4, "disagree": 0, "too_close_to_tell": 2}}, "PBE0-D3(BJ) against ωB97M-V": {"on_each_member's_sign": {"agree": 4, "disagree": 0}, "on_each_pair's_order": {"agree": 4, "disagree": 0, "too_close_to_tell": 2}, "mean_difference": 0.4, "mean_absolute_difference_as_percent_of_the_mean_size": 28.8, "mean_absolute_difference_in_changes_between_members_as_percent_of_their_mean_size": 81.6}, "r²SCAN-D4 against ωB97M-V": {"on_each_member's_sign": {"agree": 4, "disagree": 0}, "on_each_pair's_order": {"agree": 5, "disagree": 0, "too_close_to_tell": 1}, "mean_difference": 0.5, "mean_absolute_difference_as_percent_of_the_mean_size": 21.2, "mean_absolute_difference_in_changes_between_members_as_percent_of_their_mean_size": 55.3}}}, {"quantity": "log₁₀ K of binding, with no outer waters", "methods_and_checks": ["Single points in def2-TZVPD and SMD water, with any CCSD(T) in a local approximation (DLPNO) and near its basis limit, on B3LYP-D4's structures and vibrations of the lowest forms that a learned potential proposed, at 25 °C. Each species' form was chosen by ωB97M-V, allowing for outer waters, and so needn't be its lowest without them, or in another method. Against 553 binding constants that were measured, or follow from measured constants, ωB97M-V's values with no outer waters were 9.3 powers of ten off on average (185% of their mean size), with a mean error of +9.3. The other methods' average misses were: PBE0-D3(BJ) 10.0, r²SCAN-D4 10.1, LC-ωPBE-D3(BJ) 10.4, CCSD(T) 9.1 (on 188). Between like-charged cases that differ only in the ion or the ligand, the 2741 changes were off by 121% of their measured mean size, and 93% of the 1754 of a power of ten or more had the right sign. Within one oxidation state, the 2708 changes were off by 120% of their measured mean size, and 93% of the 1736 of a power of ten or more had the right sign. The check of ωB97M-V, whose marks were 2 powers of ten, 50% and 85%, was missed."], "members": [{"member": "Co", "note": "[Co(NH₂OH)₂(H₂O)₄]²⁺ + NH₂OH ⇌ [Co(NH₂OH)₃(H₂O)₃]²⁺ + H₂O.", "ωB97M-V": 1.8, "PBE0-D3(BJ)": 2.4, "r²SCAN-D4": 2.3, "LC-ωPBE-D3(BJ)": 2.5}, {"member": "Ni", "note": "[Ni(NH₂OH)₂(H₂O)₄]²⁺ + NH₂OH ⇌ [Ni(NH₂OH)₃(H₂O)₃]²⁺ + H₂O.", "ωB97M-V": 2.6, "PBE0-D3(BJ)": 3.0, "r²SCAN-D4": 3.2, "LC-ωPBE-D3(BJ)": 3.4}, {"member": "Cu", "note": "[Cu(NH₂OH)₂(H₂O)₄]²⁺ + NH₂OH ⇌ [Cu(NH₂OH)₃(H₂O)₃]²⁺ + H₂O.", "ωB97M-V": 2.5, "PBE0-D3(BJ)": 3.7, "r²SCAN-D4": 3.8, "LC-ωPBE-D3(BJ)": 3.8}, {"member": "Zn", "note": "[Zn(NH₂OH)₂(H₂O)₄]²⁺ + NH₂OH ⇌ [Zn(NH₂OH)₃(H₂O)₃]²⁺ + H₂O. Its record lists a doubt.", "ωB97M-V": 1.6, "PBE0-D3(BJ)": 2.0, "r²SCAN-D4": 1.7, "LC-ωPBE-D3(BJ)": 2.2, "CCSD(T)": 1.7}], "agreement": {"margin": 0.5, "all methods": {"on_each_member's_sign": {"agree": 4, "disagree": 0}, "on_each_pair's_order": {"agree": 4, "disagree": 0, "too_close_to_tell": 2}}, "PBE0-D3(BJ) against ωB97M-V": {"on_each_member's_sign": {"agree": 4, "disagree": 0}, "on_each_pair's_order": {"agree": 4, "disagree": 0, "too_close_to_tell": 2}, "mean_difference": 0.65, "mean_absolute_difference_as_percent_of_the_mean_size": 30.6, "mean_absolute_difference_in_changes_between_members_as_percent_of_their_mean_size": 70.3}, "r²SCAN-D4 against ωB97M-V": {"on_each_member's_sign": {"agree": 4, "disagree": 0}, "on_each_pair's_order": {"agree": 4, "disagree": 0, "too_close_to_tell": 2}, "mean_difference": 0.625, "mean_absolute_difference_as_percent_of_the_mean_size": 29.4, "mean_absolute_difference_in_changes_between_members_as_percent_of_their_mean_size": 100.0}, "LC-ωPBE-D3(BJ) against ωB97M-V": {"on_each_member's_sign": {"agree": 4, "disagree": 0}, "on_each_pair's_order": {"agree": 4, "disagree": 0, "too_close_to_tell": 2}, "mean_difference": 0.85, "mean_absolute_difference_as_percent_of_the_mean_size": 40.0, "mean_absolute_difference_in_changes_between_members_as_percent_of_their_mean_size": 59.5}}}, {"quantity": "the product's shortest bond from the centre to that ligand, in Å", "methods_and_checks": ["B3LYP-D4 in C-PCM water, with no outer waters. Each species' form was chosen by ωB97M-V, allowing for outer waters, and so needn't be its lowest without them, or in another method."], "members": [{"member": "Co", "note": "In [Co(NH₂OH)₃(H₂O)₃]²⁺.", "B3LYP-D4": 2.042}, {"member": "Ni", "note": "In [Ni(NH₂OH)₃(H₂O)₃]²⁺.", "B3LYP-D4": 2.09}, {"member": "Cu", "note": "In [Cu(NH₂OH)₃(H₂O)₃]²⁺.", "B3LYP-D4": 2.022}, {"member": "Zn", "note": "In [Zn(NH₂OH)₃(H₂O)₃]²⁺.", "B3LYP-D4": 2.085}]}]}